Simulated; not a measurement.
{"formula": "V2CS", "space_group": "R-3m", "property": "electric field gradients and quadrupole couplings", "method": {"name": "r²SCAN", "program": "dft", "known_error": "In our tests on 74 crystals, none a known magnet or with a U, 83 quadrupole couplings lay typically 10% from the measured ones, but small ones can be far off, and in four salts with nearly degenerate d orbitals Fe's Mössbauer splittings were mostly 1.6 to 3 times too large."}, "notes": ["The gradients are for atoms at rest. Vzz is the tensor's principal value of largest size. A coupling is the size of eQVzz/h, for the isotope's tabulated quadrupole moment Q (Stone, IAEA, INDC(NDS)-0833, 2021).", "The gradients are those of the magnetic state, whose order, uneven filling of the orbitals or slight distortion can give a site a gradient or an asymmetry that the structure's symmetry forbids. Where it makes a site's atoms differ, the largest is given. An NQR line leaves out the hyperfine field of that order, which would split it.", "The remaining notes are on the crystal's structure and ground state.", "r²SCAN can give a metal moments that are too large, or that the real one lacks, and can choose the wrong order."], "caution": "Some of these results are doubtful; see the notes after them.", "structure": {"cell": {"a": 3.116, "c": 16.482}, "sites": [["V", "6c", 0, 0, 0.2729], ["C", "3a", 0, 0, 0], ["S", "3b", 0, 0, 0.5]], "relaxed_in": "r²SCAN", "starting_structure": "a calculated one from the Alexandria database"}, "values": {"sites": {"V": {"Vzz_1e21_V_per_m2": 0.3, "asymmetry": 0.0, "Vzz_axis": "along c", "isotope": "51V", "quadrupole_coupling_size_MHz": 0.373, "highest_NQR_line_MHz": 0.08}, "C": {"Vzz_1e21_V_per_m2": 0.28, "asymmetry": 0.0}, "S": {"Vzz_1e21_V_per_m2": 3.3, "asymmetry": 0.0, "isotope": "33S", "quadrupole_coupling_size_MHz": 5.55, "highest_NQR_line_MHz": 2.77}}}, "ground_state": {"method": "r²SCAN", "program": "dft", "energy_above_hull_meV_per_atom": 170, "magnetic_order": "antiferromagnetic"}, "notes_on_the_results": {"notes": ["At V, a coarser mesh of k-points changes the gradient by 7%.", "By Löwdin's projections, V's d orbitals hold 3.84 electrons, and dxy + dx²−y² − (dxz + dyz)/2 − dz² is +0.05, with z along the axis of Vzz. These counts move charge from anions to cations, so they compare only between sites with like neighbours, and to about 0.03 electron. A positive imbalance makes Vzz more positive, but uneven p orbitals, which aren't counted, often outweigh it.", "At C and S, a coarser mesh of k-points may change the gradient by up to a quarter, or by 0.04 × 10²¹ V/m² where it is small."]}, "run_times": {"this_property": ["r²SCAN single point with electric field gradients, 2 runs (8 atoms, spin-polarised): 18 s (2,000 k-points) and 29 s (5,292 k-points) on 16 vCPUs (Intel Xeon).", "r²SCAN single point (8 atoms, 1,024 k-points, spin-polarised): 48 s on 4 vCPUs (Intel Xeon).", "Together these used 16 vCPU-minutes."]}}